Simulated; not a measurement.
{"fragment": "CH2CHCHCO", "formula": "C4H4O", "face": "Rh(111)", "about": "Part of a network of reactions for the thermal atomic layer deposition of Rh on itself. The slab was cut from the crystal at rev-vdW-DF2's lattice (a = 3.811 Å), and is 6.6 Å thick, with its lowest 50% of atoms held. In rev-vdW-DF2's tests of this slab with Cl, CO and an adatom, a finer k-mesh than the energies' moved an energy of adsorption by up to 0.01 eV (0.6%), a wider cell (where the site was the same) by 0.04 eV (2.1%), and more held layers by 0.06 eV (3.0%), where the percentages are of those energies' mean size. The clean slab has no moment in rev-vdW-DF2, but r²SCAN+rVV10 has a magnetic state that is 3 meV an atom lower, which isn't used.", "method": "Plane-wave PAW DFT. rev-vdW-DF2 made the structures and vibrations, from starts that learned potentials proposed, and r²SCAN+rVV10, optB88-vdW and RPBE are single points on those structures. optB88-vdW is close kin to rev-vdW-DF2, so their agreement shows little, and RPBE has no dispersion, so it binds large fragments too weakly. A star marks what is adsorbed. Each fragment is alone in its cell on a clean face, where a film that grows is crowded and rough. Energies are electronic, with no zero-point energy unless they say so. The slab is Rh64, with its lowest 32 atoms held, in a cell of 1.01 nm² by 22.5 Å, with a dipole correction. Its k-mesh is 2×2 shifted for structures and 3×3 shifted for energies, which are extrapolated from a Gaussian smearing of 0.2 eV. Each energy had a search for lower electronic states. rev-vdW-DF2's also tested for a magnet, and the other methods have spin only where it found one. Free molecules and solids were relaxed in rev-vdW-DF2 too, in cells and meshes of their own, and each method has one cutoff for them and the slab. Atoms count as bonded within 1.22 times the sum of their covalent radii plus 0.1 Å, and hollows of different stacking aren't told apart. Wavenumbers are with the slab held still, so by the reduced mass the stretch of a bond to one of its atoms is too low, by up to about half where that atom is much the lighter.", "search": "The learned potential PET-MAD relaxed 112 starts, which were made by docking it at random sites. It then tried 96 changes to the lowest. Another learned potential relaxed 144 more starts. DFT relaxed 5 of the proposed structures.", "known_errors": ["Against 9 binding energies of H, O and small molecules on Ru, Rh and Ir, derived from measurements, the mean absolute error was 0.33 eV (29% of the mean size) in rev-vdW-DF2, 0.49 (43%) in r²SCAN+rVV10, 0.33 (29%) in optB88-vdW and 0.29 (25%) in RPBE. In rev-vdW-DF2, all of them were too strong. RPBE's error is mostly that of NH₃ and two alkanes, which it binds too weakly or not at all. In rev-vdW-DF2, 7 differences between them of over 0.2 eV (0.61 on average) were 25% off, and 100% had the right sign. So rev-vdW-DF2 missed our pass mark (0.2 eV and 25%, with differences under 50% off and 85% right in sign). Trends between faces are barely tested. No measured case had a halogen, a precursor or a large ligand, or was on Mo or a compound.", "A random 75 early fragments were searched again, about three times as hard and from another seed. In rev-vdW-DF2 that found a state over 0.1 eV lower (3% of a mean formation energy) in 6 of them, by at most 0.8 eV. The larger ones among them had had about 50 to 65 starts on PET-MAD, where later ones have 112."], "adsorption_energy_eV": {"reaction": "CH2CHCHCO(g) → CH2CHCHCO*", "rev-vdW-DF2": -3.0, "r²SCAN+rVV10": -3.48, "optB88-vdW": -2.87, "RPBE": -1.44, "range": "2.04 eV, 76% of their mean size (0.61 eV without RPBE)", "signs": "agree"}, "formation_energy_eV": {"reaction": "4 CH4(g) + H2O(g) → CH2CHCHCO* + 7 H2(g)", "rev-vdW-DF2": 3.42, "r²SCAN+rVV10": 3.7, "optB88-vdW": 3.44, "RPBE": 5.28, "range": "1.86 eV, 47% of their mean size (0.28 eV without RPBE)", "signs": "agree"}, "desorption": {"about": "Whole, by detailed balance with an ideal gas, assuming that every collision sticks with no barrier, on 15 sites a nm². It may react sooner. The adsorbate's atoms vibrate harmonically on a rigid slab, with imaginary modes and those under 50 cm⁻¹ raised to that, which understates the entropy of what is loosely bound.", "°C": [200, 300, 400], "rev-vdW-DF2_zero_point_change_on_adsorbing_eV": 0.04, "free_energy_of_adsorption_at_10_Pa_eV": {"rev-vdW-DF2": [-1.5, -1.19, -0.88], "r²SCAN+rVV10": [-1.98, -1.67, -1.36], "optB88-vdW": [-1.37, -1.06, -0.75], "RPBE": [0.06, 0.37, 0.68]}, "log10_rate_constant_per_s": {"rev-vdW-DF2": [-12.0, -6.5, -2.7], "r²SCAN+rVV10": [-17.1, -10.7, -6.3], "optB88-vdW": [-10.6, -5.3, -1.7], "RPBE": [4.7, 7.2, 9.0], "range": [21.8, 17.9, 15.3], "range_without_RPBE": [6.5, 5.4, 4.6]}}, "in_rev-vdW-DF2": {"bonded": "C to 1 Rh (×3); C to 3 Rh; O to 1 Rh", "bonds_to_the_slab_Å": {"C1–Rh(s)": [2.16], "C4–Rh(s)": [2.19], "C6–Rh(s)": [2.18], "C8–Rh(s)": [2.04, 2.24, 2.48], "O9–Rh(s)": [2.09]}, "own_bonds_Å": {"C1–H2": 1.09, "C1–H3": 1.09, "C1–C4": 1.42, "C4–H5": 1.1, "C4–C6": 1.46, "C6–H7": 1.1, "C6–C8": 1.45, "C8–O9": 1.29}, "bader_charge_e": -0.46, "bader_charges_e": {"C1": -0.1, "H2": 0.05, "H3": 0.05, "C4": -0.06, "H5": 0.05, "C6": -0.07, "H7": 0.07, "C8": 0.55, "O9": -1.0}, "work_function_eV": {"clean": 5.43, "with_it": 4.94}, "d_band_centre_of_the_bonded_atoms_when_clean_eV": -1.77, "largest_move_of_a_slab_atom_Å": 0.19, "wavenumbers_cm-1": "111 128 172 238 326 343 382 412 452 551 589 735 804 877 920 941 1007 1103 1198 1269 1359 1374 1436 2995 3007 3019 3084", "poses_and_their_eV_above_it_on_the_structures_mesh": [["C to 1 Rh (×3); C to 3 Rh; O to 1 Rh", 0.0], ["C to 1 Rh (×3); C to 3 Rh; O to 1 Rh", 0.02], ["C to 1 Rh (×3); C to 2 Rh; O to 1 Rh", 0.18], ["C to 2 Rh; C to 1 Rh (×2); C to 3 Rh; O to 1 Rh", 0.2], ["C to 1 Rh (×3); C to 2 Rh; O to 1 Rh", 0.2]], "structure_Å": "C1 0.00 0.00 2.23; H2 -0.87 0.56 2.59; H3 0.97 0.48 2.41; C4 -0.08 -1.42 2.21; H5 -1.02 -1.88 2.54; C6 1.06 -2.33 2.16; H7 1.03 -3.21 2.82; C8 2.36 -1.96 1.65; O9 3.43 -2.55 2.04; Rh(s) -0.23 -0.62 0.17; Rh(s) 1.15 -3.01 0.09; Rh(s) 3.93 -3.02 0.06; Rh(s) 2.54 -0.66 0.10"}, "run_times": ["a search for a fragment's poses with the learned potential PET-MAD (73 atoms): 397 s on 16 vCPUs (AMD EPYC).", "relaxations with a learned potential, and not DFT (73 atoms): 20 s on one shared H100.", "rev-vdW-DF2 relaxation of a slab, 6 runs (64 to 73 atoms): 27 to 217 s each on 16 vCPUs (AMD EPYC, Intel Xeon).", "rev-vdW-DF2 single point on a slab, with a search for lower electronic states, 3 runs (64 to 73 atoms): 21 to 789 s each on 16 vCPUs (AMD EPYC, Intel Xeon).", "r²SCAN+rVV10 single point on a slab, with a search for lower electronic states, 2 runs (64 to 73 atoms): 103 to 170 s each on 16 vCPUs (AMD EPYC).", "optB88-vdW single point on a slab, with a search for lower electronic states, 2 runs (64 to 73 atoms): 43 to 122 s each on 16 vCPUs (AMD EPYC, Intel Xeon).", "RPBE single point on a slab, with a search for lower electronic states, 2 runs (64 to 73 atoms): 26 to 112 s each on 16 vCPUs (AMD EPYC, Intel Xeon).", "rev-vdW-DF2 force constants of an adsorbate by finite differences in the DFT code, 2 runs (73 atoms): 358 to 426 s each on 16 vCPUs (AMD EPYC)."]}